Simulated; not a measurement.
{"formula": "TcAlGe", "space_group": "I4mm", "property": "orbital make-up of the electronic states", "method": {"name": "r²SCAN, with Löwdin's projections of the states", "program": "our DFT code", "known_error": "In our tests on 61 crystals, our DFT code and VASP agreed within 0.05 eV on a centre and 1 point on a share nine times in ten, but another choice of orbitals often changes a share by 10 to 60% of itself, and typically moves a centre by 0.1 eV, or by 0.3 for an early metal's d and 0.7 for a metal's p."}, "notes": ["Our DFT code projects the states on free atoms' orbitals, made orthogonal by Löwdin's method, and our own script averages over energy, so counts and shares are approximate.", "A shell's centre is the mean energy of the middle 80% of its filled states, over all its element's atoms, and its marks are the means around their 10% and 90% points. Its count includes its share of the bonds, so a formally empty shell has one too.", "Energies are from the valence-band top, and states are counted down to −12 eV, or −17 for Al 3p, Ge 4s and Ge 4p. A shell may have gaps between its marks, so its centre is a mean and needn't be a level. Weight in a distant band can pull a mark far out, and the centre too.", "The shares of the highest filled and the lowest empty state are means over any states that are degenerate with them. Those within 0.3 eV can differ, since a flatter band nearby can outweigh that state.", "The rest of the states lies in shells that aren't named, such as most elements' outer s, or in no orbital, as between the atoms. Most metals' empty p shells aren't projected on, so their neighbours' counts and shares take in part of that weight.", "The remaining notes are on the crystal's structure and ground state.", "In an intermetallic compound, boride, carbide or silicide of a transition metal, the gap in r²SCAN can be too wide as well as too narrow."], "structure": {"cell": {"a": 3.22, "c": 8.164}, "sites": [["Tc", "2a", 0, 0, 0], ["Al", "2a", 0, 0, 0.3323], ["Ge", "2a", 0, 0, 0.657]], "relaxed_in": "r²SCAN", "starting_structure": "a calculated one, made by putting other elements into a structure from the Materials Project or the Crystallography Open Database and relaxing it with the learned potential PET-OMat"}, "values": {"filled_shells": {"Tc 4d": {"electrons_per_atom": 6.4, "centre_eV": -2.29, "lower_mark_eV": -5.4, "upper_mark_eV": -0.8}, "Al 3p": {"electrons_per_atom": 2.1, "centre_eV": -4.44, "lower_mark_eV": -10.5, "upper_mark_eV": -1.1}, "Ge 4s": {"electrons_per_atom": 1.3, "centre_eV": -9.08, "lower_mark_eV": -11.7, "upper_mark_eV": -3.0}, "Ge 4p": {"electrons_per_atom": 2.7, "centre_eV": -4.19, "lower_mark_eV": -7.7, "upper_mark_eV": -1.4}}, "shares_within_0.3_eV_of_the_valence_band_top_percent": {"Tc 4d": 91, "Al 3p": 4, "Ge 4p": 3, "the rest": 1}, "shares_within_0.3_eV_of_the_conduction_band_bottom_percent": {"Tc 4d": 62, "Ge 4p": 18, "Al 3p": 12, "Ge 4s": 3, "the rest": 5}, "shares_of_the_highest_filled_state_percent": {"Tc 4d": 99, "the rest": 1}, "shares_of_the_lowest_empty_state_percent": {"Tc 4d": 59, "Ge 4p": 19, "Al 3p": 10, "Ge 4s": 5, "the rest": 7}}, "ground_state": {"method": "r²SCAN", "program": "our DFT code", "energy_above_hull_meV_per_atom": 0, "magnetic_order": "none"}, "run_times": {"this_property": ["Our DFT code, r²SCAN single point with density of states (3 atoms, 10×10×10 k-mesh, 19×19×19 k-mesh for the density of states): 16 s on 4 vCPUs (AMD EPYC)."]}}